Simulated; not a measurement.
{"formula": "ZrSe3", "space_group": "P2_1/m", "property": "an insulator's quasiparticle gap, as photoemission measures it", "method": {"name": "G₀W₀, starting from the crystal as relaxed in r²SCAN+rVV10", "program": "dft", "settings": {"start": "HSE06"}, "as_run": ["G₀W₀ from HSE06, by the DFT code, on the structure that r²SCAN+rVV10 relaxed in the DFT code, with the screening's full dependence on frequency and without spin–orbit coupling or phonons."], "by_quantity": ["band gap, least direct gap: G₀W₀ from HSE06"], "in_general": "One step of many-body perturbation theory corrects a starting functional's band edges for screened exchange and correlation. Excitons, phonons and spin–orbit coupling, which usually lower absorption edges, are left out. Started from r²SCAN it averaged 0.1 eV above 24 simple solids' measured gaps, and started from HSE06 0.3, scattering by 0.2. From r²SCAN, shallow filled d levels left gaps too narrow, by 1.4 eV in CuCl and 0.5 in ZnO, probably partly because our basis is incomplete. The DFT code calculates the quasiparticle levels. Our own scripts extrapolate them in plane waves and k-points, interpolate the corrections onto the crystal's denser bands, and for heavy atoms may estimate spin–orbit coupling from its effect in r²SCAN."}, "notes": ["G₀W₀ from HSE06, by the DFT code, on the structure that r²SCAN+rVV10 relaxed in the DFT code, with the screening's full dependence on frequency and without spin–orbit coupling or phonons."], "values": {"band_gap_by_G₀W₀_from_HSE06_in_eV": 1.41, "least_direct_gap_by_G₀W₀_from_HSE06_in_eV": 1.69, "excess_of_the_least_direct_gap_over_the_band_gap_by_G₀W₀_from_HSE06_in_eV": 0.27}, "structure": {"cell": {"a": 5.438, "b": 3.762, "c": 9.494, "beta": 97.56}, "sites": [["Zr", "2e", 0.2144, 0.25, 0.3435], ["Se", "2e", 0.0446, 0.25, 0.8267], ["Se", "2e", 0.6141, 0.25, 0.8326], ["Se", "2e", 0.737, 0.25, 0.4456]], "relaxed_in": "r²SCAN+rVV10", "starting_structure": "a measured one from the Crystallography Open Database"}, "notes_on_the_results": {"notes": ["Band gap by G₀W₀: 1.41 eV, indirect, from Γ to the zone-boundary point k = (0.5, 0, 0). The least direct gap is 1.69 eV, at the zone-boundary point k = (0, 0, 0.5). Here k is in the reciprocal axes of the conventional cell.", "In HSE06, G₀W₀'s two edge states lie 1.04 eV apart. With bare exact exchange in place of HSE06's exchange and correlation they would lie 5.9 eV apart, so screening takes back 4.5 eV. The quasiparticles' weights Z are 0.79 at the top and 0.79 at the bottom.", "Convergence: 72 k-points, with the screening and the empty bands cut off at 100 eV, give an unconverged 1.36 eV. Extrapolating the mesh, from 40 and 72 points, changes that by −0.02 eV. Extrapolating the basis, by runs with harder PAW files and cutoffs of up to 260 eV on a coarser mesh, from r²SCAN, and by a remainder that is fitted to higher cutoffs in small cells, changes it by +0.08 eV. The numerical error is about ±0.06 eV, mostly from the basis.", "Spin–orbit coupling narrows r²SCAN's gap by 0.07 eV."], "on_the_method": {"caveats": ["The numerical error is about ±0.06 eV, mostly from the basis."], "uncertainty_of_the_calculation": {"band gap": "0.06 eV"}}}, "run_times": {"this_calculation": ["G₀W₀@HSE06 quasiparticle energies with their ground state (8 atoms, 40 k-points, 497 bands, 100 eV screening cutoff): 63 s on 16 vCPUs (Intel Xeon).", "G₀W₀@HSE06 quasiparticle energies with their ground state (8 atoms, 72 k-points, 497 bands, 100 eV screening cutoff): 88 s on 60 vCPUs (AMD EPYC).", "G₀W₀@r²SCAN quasiparticle energies with their ground state, 3 runs (8 atoms, 4 k-points): from 48 s (497 bands, 100 eV screening cutoff) to 2.3 min (987 bands, 165 eV screening cutoff) on 4 vCPUs (Intel Xeon), summing to 4.2 min.", "G₀W₀@r²SCAN quasiparticle energies with their ground state (8 atoms, 4 k-points, 1,893 bands, 260 eV screening cutoff): 25 s on 16 vCPUs (AMD EPYC).", "r²SCAN+rVV10 single point with band energies (8 atoms, 120 k-points, bands at 35 k-points): 21 s on 4 vCPUs (Intel Xeon).", "r²SCAN single point, 2 runs (8 atoms): 15 s (48 k-points) and 20 s (210 k-points) on 4 vCPUs (Intel Xeon).", "r²SCAN single point with band energies (8 atoms, 120 k-points, bands at 191 k-points): 21 s on 16 vCPUs (Intel Xeon).", "r²SCAN single point with band energies, 4 runs (8 atoms, 120 k-points): from 11 s (bands at 11 k-points) to 22 s (bands at 1 k-point) on 4 vCPUs (Intel Xeon), summing to 64 s.", "r²SCAN+SOC single point with band energies (8 atoms, 80 k-points, with a search for the band edges over many further k-points): 18 s on 16 vCPUs (AMD EPYC).", "Together these used 2.4 vCPU-hours."]}}